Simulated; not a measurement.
{"formula": "C38H34Br2P2Pd", "space_group": "P-1", "property": "Bader charges", "method": {"name": "r²SCAN+rVV10, with Bader's analysis of the density", "program": "our DFT code", "known_error": "In our tests on over 100 crystals, our DFT code's and VASP's mean charges of an element differed by 0.01 e in the median, and by about 0.3 e at most, in perchlorates, where our DFT code's match a calculation with all the electrons."}, "notes": ["Sites are numbered by element in the order of the structure's list, and are given only where an element's atoms differ by 0.05 e or more.", "A Bader charge is not an oxidation state: in a salt it's usually smaller, and in an alloy it also counts how the atoms share the space.", "Our own script averages the atoms' charges, and gives any maximum of the density on a bond between two like atoms of a non-metal or metalloid to those atoms.", "The remaining notes are on the crystal's structure and ground state.", "In a crystal of molecules, the gap in r²SCAN+rVV10 was typically 35 to 45% narrower than by G₀W₀ in our tests."], "values": {"mean_charges_e": {"Pd": 0.24, "C": -0.13, "P": 1.91, "H": 0.06, "Br": -0.47}, "charges_of_unlike_sites_e": {"C1": -0.01, "C2": -0.04, "C3": -0.05, "C4": -0.03, "C5": -0.03, "C6": -0.66, "C7": -0.03, "C8": -0.03, "C9": -0.65, "C10": -0.65, "C11": -0.04, "C12": -0.04, "C13": -0.03, "C14": -0.05, "C15": -0.04, "C16": -0.02, "C17": -0.04, "C18": -0.05, "C19": -0.03, "H1": 0.04, "H2": 0.04, "H3": 0.04, "H4": 0.04, "H5": 0.06, "H6": 0.02, "H7": 0.09, "H8": 0.07, "H9": 0.05, "H10": 0.06, "H11": 0.06, "H12": 0.06, "H13": 0.05, "H14": 0.07, "H15": 0.05, "H16": 0.07, "H17": 0.06}, "mean_basin_volumes_Å3": {"Pd": 22.6, "C": 11.3, "P": 10.4, "H": 6.6, "Br": 37.4}}, "structure": {"cell": {"a": 9.877, "b": 9.891, "c": 10.226, "alpha": 70.89, "beta": 68.36, "gamma": 60.48}, "sites": [["Pd", "1a", 0, 0, 0], ["C", "2i", -0.0048, 0.3095, 0.417], ["C", "2i", 0.0109, 0.1096, 0.6324], ["C", "2i", 0.055, 0.8035, 0.4834], ["C", "2i", 0.078, 0.597, 0.7074], ["C", "2i", 0.1146, 0.3315, 0.4374], ["C", "2i", 0.1317, 0.1315, 0.651], ["C", "2i", 0.1829, 0.2433, 0.5527], ["C", "2i", 0.3041, 0.1866, 0.8913], ["C", "2i", 0.356, 0.0704, 0.8124], ["C", "2i", 0.3535, 0.8198, 0.7392], ["C", "2i", 0.3745, 0.8006, 0.603], ["C", "2i", 0.3718, 0.9577, 0.2438], ["C", "2i", 0.413, 0.2315, 0.9004], ["C", "2i", 0.4247, 0.4653, 0.354], ["C", "2i", 0.4243, 0.8417, 0.1657], ["C", "2i", 0.4457, 0.6946, 0.8284], ["C", "2i", 0.4443, 0.4468, 0.2179], ["C", "2i", 0.485, 0.6586, 0.5564], ["C", "2i", 0.4806, 1.0003, 0.2563], ["P", "2i", 0.2163, 0.0059, 0.8013], ["H", "2i", 0.0459, 0.4978, 0.7612], ["H", "2i", 0.0306, 0.9766, 0.2906], ["H", "2i", 0.0381, 0.6704, 0.7863], ["H", "2i", 0.1479, 0.8222, 0.4972], ["H", "2i", 0.1538, 0.4199, 0.3627], ["H", "2i", 0.2091, 0.5516, 0.6737], ["H", "2i", 0.1784, 0.2419, 0.9459], ["H", "2i", 0.2756, 0.2627, 0.5659], ["H", "2i", 0.2452, 1.0173, 0.2953], ["H", "2i", 0.3076, 0.898, 0.5314], ["H", "2i", 0.3364, 0.5755, 0.3902], ["H", "2i", 0.3696, 0.3232, 0.9608], ["H", "2i", 0.3384, 0.8096, 0.156], ["H", "2i", 0.3706, 0.5418, 0.1493], ["H", "2i", 0.4326, 0.7094, 0.9334], ["H", "2i", 0.4365, 0.0901, 0.3186], ["H", "2i", 0.5024, 0.6472, 0.4488], ["Br", "2i", 0.1056, 0.7117, 0.045]], "relaxed_in": "r²SCAN+rVV10", "starting_structure": "a measured one from the Crystallography Open Database"}, "ground_state": {"method": "r²SCAN+rVV10", "program": "our DFT code", "energy_above_hull_meV_per_atom": 151, "magnetic_order": "none"}, "notes_on_the_results": {"notes": ["The basins leave out 3% of the cell, where the density is under 0.001 electrons per bohr³."]}, "run_times": {"this_property": ["Our DFT code, r²SCAN+rVV10 single point with Bader charges (77 atoms, 60 k-points): 86 s on 16 vCPUs (Intel Xeon)."]}}